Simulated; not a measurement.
{"formula": "TlCa2MnCl8", "space_group": "P2/m", "property": "magnetic ground state among collinear orders", "method": {"name": "r²SCAN+U+rVV10 (U = 1.7 eV on Mn)", "program": "dft", "known_error": "On oxides and halides with a U in our tests, it told rightly whether a magnet has a net moment or is an antiferromagnet in 158 of 184, missed measured ordered moments by 0.3 μB on average, and gave an order to 10 of 11 that really have none. Its competing phases and elements may have used any of our builds. Put on one zero, their energies agreed within 0.13 meV per atom in nine of ten, but about one magnetic run in fifty ended in another state."}, "notes": ["The moments are spins alone, and a site's is that within a sphere whose radius is about 0.4 of its atom's shortest bond.", "A label such as Cl1 counts that element's sites, in the structure's order.", "The values with spin–orbit coupling rest on a further run, with no atom moved and the spins started along c. All the others leave it out.", "In our tests on five chlorides and bromides, the gap in r²SCAN with a U was up to 1.5 eV too narrow."], "caution": "Some of these results are doubtful; see the notes after them.", "values": {"magnetic_order": "antiferromagnetic", "kind_of_order_is_decided_in_this_method": true, "net_moment_μB_per_formula_unit": 0.0, "site_moments_μB": {"Tl": [0.26, -0.26], "Mn": [4.49, -4.49], "Cl1": [0.07, -0.07], "Cl3": [0.05, -0.05]}, "with_spin_orbit": {"sizes_of_spin_moments_μB": {"Tl": 0.26, "Mn": 4.49}}, "without_it_on_the_same_k_points": {"sizes_of_spin_moments_μB": {"Tl": 0.26, "Mn": 4.49}}, "list_of_orders": [{"order": "the ground state's order (spins opposed in all of the Mn–Mn pairs at 6.08 Å, none at 6.40 Å and none at 8.17 Å)", "energy_meV_per_magnetic_atom": -13.7}, {"order": "spins opposed in none of the Mn–Mn pairs at 6.08 Å, all at 6.40 Å and none at 8.17 Å", "energy_meV_per_magnetic_atom": -13.4}, {"order": "parallel spins", "energy_meV_per_magnetic_atom": 0}, {"order": "spins opposed in all of the Mn–Mn pairs at 6.08 Å, all at 6.40 Å and none at 8.17 Å", "energy_meV_per_magnetic_atom": 1.3}]}, "structure": {"cell": {"a": 6.079, "b": 8.166, "c": 6.397, "beta": 90.1}, "sites": [["Tl", "1a", 0, 0, 0], ["Ca", "2l", 0.5, 0.2588, 0.5], ["Mn", "1b", 0, 0.5, 0], ["Cl", "2m", 0.2632, 0, 0.6429], ["Cl", "2n", 0.2492, 0.5, 0.6714], ["Cl", "4o", 0.2358, 0.2744, 0.1531]], "relaxed_in": "r²SCAN+U+rVV10 (U = 1.7 eV on Mn)", "starting_structure": "a calculated one from the Alexandria database"}, "ground_state": {"method": "r²SCAN+U+rVV10", "program": "dft", "energy_above_hull_meV_per_atom": 70}, "notes_on_the_results": {"notes": ["By their coarse meshes of k-points, the list's energies can be several meV off.", "Spins are opposed in all of the Mn–Mn pairs at 6.08 Å and in none at 6.40 Å. The spins form alternating (100) layers, 6.1 Å apart. With its spins parallel, the net moment is 4.07 μB per formula unit, which counts the spin outside the spheres too.", "This is the lowest state found from 12 collinear starts. The list's distances and energies, per Mn, are from rougher runs with fewer k-points, on the structure relaxed from parallel spins. With the full k-points, and relaxed only where that promised a gain, this state lies 14.7 meV per Mn below parallel spins. Relaxing this order promised next to no gain, so its structure is the one to which the parallel start relaxed. The list leaves out further states, from +34 up.", "The electrons with a U may settle in several states, and this is the lowest that a search found in this cell."]}}